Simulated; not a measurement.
{"formula": "TaSi2", "space_group": "P6_422", "property": "surface energy and work function", "of": {"face": "(1 0 -1 0)", "terminations": ["Ta, with 2 Si at 0.66 Å beneath it as cut", "2 Si, with Si at 0.66 Å beneath it as cut"]}, "method": {"name": "r²SCAN on a slab", "program": "dft", "known_error": "In our r²SCAN tests, work functions were 0.2 eV too low on average and up to 0.7 (37 faces of 16 crystals), and five elements' mean surface energies within 21% of measurement; compounds' are untested."}, "notes": ["The surface stress is rough: in our test on one face of a metal, it went from 0.8 to 1.9 N/m with the mesh and the thickness.", "The cut breaks 28.7 Ta–Si (2.60 to 2.83 Å), 22.3 Si–Si (2.55 to 2.83 Å) and 6.4 Ta–Ta (3.24 Å) bonds per nm², for the two new faces together.", "The slab's two sides differ, so its energy and stress are their means, and any pair of numbers is in the order of the terminations.", "The slab is bare and stoichiometric. A learned potential (PET-OMat) chose its cut and starting positions, from which r²SCAN relaxed it, with its middle held. A reconstruction may have been missed, and no other thickness was tried.", "The values leave out spin–orbit coupling."], "values": {"mean_surface_energy_J_per_m2": 2.42, "work_function_eV": [3.78, 4.47], "mean_tensile_surface_stress_averaged_over_directions_N_per_m": 1.2, "outer_atoms_move_out_from_slab_middle_A": [{"Ta": -0.28}, {"Si": -0.23}]}, "measured": ["Measured on TaSi2 (P6222): work function 4.71 eV (298 K)."], "structure": {"cell": {"a": 4.78, "c": 6.555}, "sites": [["Ta", "3c", 0.5, 0, 0], ["Si", "6i", 0.1583, 0.3166, 0]], "relaxed_in": "r²SCAN", "starting_structure": "a measured one from the Crystallography Open Database", "slab": {"atoms": 27, "thickness_A": 12.4, "surface_cell": {"a": 4.78, "b": 6.55, "gamma": 90.0}}}, "ground_state": {"method": "r²SCAN", "program": "dft", "energy_above_hull_meV_per_atom": 0, "magnetic_order": "none"}, "notes_on_the_results": {"notes": ["Another cut of this face gives 2.4 J/m².", "Another cut of this face gives 2.29 J/m², as the mean of its two sides."]}, "run_times": {"this_property": ["The learned potential PET-OMat, first guess at the structure, which DFT may not use (9 atoms): 9 s on 4 vCPUs (Intel Xeon).", "The learned potential PET-OMat, screening and relaxations of candidate slabs, 4 runs (at most 112 atoms): from 24 s (1 face) to 4.0 min (14 faces) on 16 vCPUs, summing to 5.9 min.", "r²SCAN relaxation in a fixed cell, 6 runs (cell with vacuum): from 61 s (18 atoms, 64 k-points, 8 steps) to 10 min (54 atoms, 24 k-points, 7 steps) on 16 vCPUs (AMD EPYC), summing to 24 min.", "r²SCAN single point, 7 runs: from 17 s (18 atoms, 144 k-points, cell with vacuum) to 93 s (27 atoms, 84 k-points, cell with vacuum) on 16 vCPUs, summing to 5.6 min.", "r²SCAN single point, 3 runs (9 atoms): from 17 s (1,440 k-points) to 77 s (1,596 k-points) on 4 vCPUs (AMD EPYC), summing to 2.4 min.", "Together these used 9.6 vCPU-hours.", "These runs were for 6 cuts of its faces together."]}}